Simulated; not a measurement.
{"title": "On bare β-Ga₂O₃(010), Htfac hands one tfac to one Ga atom, while the rest of it bonds to an O atom", "sort": "barrier of a ligand's transfer to an oxide", "process": "A model of a step in thermal atomic layer etching. Materials and reagents are varied systematically, so this pair needn't be a known or workable etch.", "equation": "O* + Htfac → O–H* + tfac*", "notation": "A star marks what is bound to the surface. Each gas is the one written molecule, though some would condense or form dimers, as those of Al and Ga do strongly. tfac is trifluoroacetylacetonate.", "surface": "bare β-Ga₂O₃(010). The reacting atom is one of the top Ga atoms, chosen for its low coordination. It starts with 3 O as neighbours. Only paths that hand the ligand to that atom were searched.", "series": [{"series": "On oxides, Htfac hands one tfac to a metal atom, while the rest of it bonds to an O atom", "what_changes": "the surface", "here": "bare β-Ga₂O₃(010)"}, {"series": "On bare β-Ga₂O₃(010), HL hands one L to one Ga atom, while the rest of it bonds to an O atom", "what_changes": "the ligand L", "here": "tfac"}], "method": {"slab": "The slab was cut from the bulk crystal, with 6 planes, of which the lowest 2 are held. Its back is bare and relaxed. For this record DFT relaxed all but the 40 held atoms of the slab's 120 (Ga₄₈O₇₂), in a periodic cell of 11.59 by 12.21 Å at 104° (1.37 nm²) that is 27.5 Å high.", "dft": "Plane-wave PAW DFT, with a cutoff of 570 eV (around which the plane waves fade out), the Γ point alone, Gaussian smearing of 0.02 eV and a dipole correction. Each gas is one molecule in a box, at the same cutoff. Structures were converged on r²SCAN+rVV10's own forces, to 0.03 eV/Å unless a doubt says otherwise, by our optimiser, in which a learned potential only chooses the next point. Each energy is then a single point with a search for lower electronic states, magnetic ones included. The values in HSE06-D3(BJ), rev-vdW-DF2, RPBE and ωB97M-V are such single points on r²SCAN+rVV10's structures, and not those methods' own minima or saddles. RPBE has no dispersion term, so can put a state that dispersion binds, as it does a large adsorbed molecule, far too high.", "search": "Paths were searched with the potential PET-MAD (PET-MAD-S 1.6, learned from r²SCAN without spin), with D3(BJ) added. From 16 choices of reacting atoms it relaxed 224 poses with the bonds half made, tried to climb from 40 of them to saddles, and drove the bonds from 20 other starts, and found 26 paths, repeats included. The choices were of these sorts: H goes to a bridging O of the same Ga atom; H goes to a bridging O that isn't bonded to that Ga atom. One of the lowest paths was then tried in DFT. A lower path, or another reaction altogether, may exist. Any barrier between the gas and the path's start wasn't searched for in DFT.", "zero_point_terms": "They are harmonic, from the vibrations of 20 atoms at and around the reacting bonds, with all the others held."}, "known_errors": ["This sort of step hasn't been checked against measurements on surfaces.", "A search with twice the effort and another seed led DFT to a highest saddle or a product over 0.1 eV lower in 8 of 28 repeated cases (by up to 1.19 eV), and to another sort of outcome in 3. On bare oxides alone, it found a lower one in 4 of 7. A finer k-mesh changed 14 cases' energies by 0.003 eV on average (0.4% of their mean size), and by at most 0.01.", "Molecules and crystals passed our check of the changes between like cases, against measured or tabulated enthalpies, which include the vibrations that these energies lack. r²SCAN+rVV10's mean errors, with their shares of the enthalpies' mean size, were 0.17 eV (5%) for 19 sublimations of halides, 0.10 eV (9%) for 13 gaseous dimers and adducts, 0.31 eV (33%) for 9 gas reactions that each exchange two to four F for Cl (half of it from InF₃ alone) and 0.33 eV (35%) for 4 reactions that form gaseous acetylacetonates. In the first two groups its values mostly lie above the enthalpies. On r²SCAN+rVV10's structures the four shares were 4, 8, 50 and 52% in HSE06-D3(BJ); 11, 10, 39 and 46% in rev-vdW-DF2; 43, 42, 41 and 53% in RPBE; 4, 5, 35 and 24% in ωB97M-V.", "Energies are electronic ones, extrapolated to no smearing, with no zero-point, thermal or entropy terms and no spin–orbit coupling. They hold for this slab and coverage, and the slab's size wasn't varied for this case."], "reacting_bonds": {"site_and_mechanism": "H goes to a bridging O of the same Ga atom", "bonds_to_form": ["O122–Ga104", "H121–O111"], "bonds_to_break": ["H121–O131"], "bonds_free_to_break_or_stay": ["O111–Ga104"]}, "outcome": "No barrier was found along this path. DFT followed it downhill to the reacted state. It starts 0.38 eV below the reactants apart, with the gas's nearest atom 2.5 Å from one of the surface's. The gas can also stay whole, as the adsorbed complex, and the barrier from that is unknown.", "values": [{"quantity": "barrier from the path's start to its end", "definition": "No saddle was found, in r²SCAN+rVV10. The other methods didn't test that.", "eV": {"r²SCAN+rVV10": 0.0}}, {"quantity": "adsorption energy", "definition": "The energy of the adsorbed complex less that of the reactants apart. It's negative where the gas binds, before it reacts. Only places near the reacting sites were searched.", "eV": {"r²SCAN+rVV10": -1.8, "HSE06-D3(BJ)": -1.54, "rev-vdW-DF2": -1.32, "RPBE": 0.13, "ωB97M-V": -1.77}, "agreement": "The slab's 4 methods with dispersion agree on the sign, and span 0.48 eV, or 27% of r²SCAN+rVV10's value. RPBE, without dispersion, has the opposite sign to r²SCAN+rVV10.", "zero_point_term_to_add_eV": {"r²SCAN+rVV10": 0.05}}, {"quantity": "reaction energy", "definition": "The energy of the path's end less that of the reactants apart. It's negative where the step releases energy. The product is the minimum in which this path ends, and may not be the lowest.", "eV": {"r²SCAN+rVV10": -3.16, "HSE06-D3(BJ)": -3.04, "rev-vdW-DF2": -2.58, "RPBE": -1.37, "ωB97M-V": -3.24}, "agreement": "The slab's 4 methods with dispersion agree on the sign, and span 0.66 eV, or 21% of r²SCAN+rVV10's value. RPBE, without dispersion, has the same sign as r²SCAN+rVV10.", "zero_point_term_to_add_eV": {"r²SCAN+rVV10": 0.04}}, {"quantity": "reaction energy once the surface has settled", "definition": "The same equation's energy, with the surface after in the lowest form that a separate search found for the ligand on that atom. It was relaxed by DFT, at a cutoff of 570 eV throughout, and no path to it was calculated. This record's doubts don't cover that form. The surface's own O may have changed sites or bonds in it. In that form, 1 of the surface's own O has changed site. That state's energy includes this, on which the methods can differ much.", "eV": {"r²SCAN+rVV10": -3.62, "rev-vdW-DF2": -3.06, "RPBE": -1.94, "HSE06-D3(BJ)": -3.57, "ωB97M-V": -3.76}, "agreement": "The slab's 4 methods with dispersion agree on the sign, and span 0.70 eV, or 19% of r²SCAN+rVV10's value. RPBE, without dispersion, has the same sign as r²SCAN+rVV10."}], "states": {"about": "All of these are r²SCAN+rVV10's, unless a key names another method. An atom's number is its place in the cell, and a bonded neighbour is any atom within about 1.3 times the sum of the covalent radii, which at a saddle can be a mere contact. Energies count from the surface before the step, with any arriving gas far away. A slab's gap and edges are those of the whole thin slab at its k-points, surface states and underside included, so they aren't the material's own. Where a molecule has no bound empty level, its LUMO is a state of its box. The dipole is the whole cell's, and is positive where its positive end is on top.", "in_order": [{"state": "the surface before the step", "is": "a minimum", "lengths_Å": {"O111–Ga104": 1.73}, "bonded_neighbours_Å": {"Ga104": "O111 1.73, O116 1.79, O98 1.83", "O111": "Ga104 1.73, Ga85 1.85"}, "bader_charges_e": {"Ga104": 1.85, "O111": -1.24}, "gap_eV": {"r²SCAN+rVV10": 1.92, "HSE06-D3(BJ)": 3.11}, "band_edges_from_the_vacuum_eV": {"r²SCAN+rVV10": {"highest_filled": -6.41, "lowest_empty": -4.48}, "HSE06-D3(BJ)": {"highest_filled": -7.19, "lowest_empty": -4.08}}, "dipole_e_Å": 0.0}, {"state": "the arriving gas", "is": "a molecule of C₅H₅O₂F₃", "lengths_Å": {"H121–O131": 1.02}, "bonded_neighbours_Å": {"H121": "O131 1.02", "O122": "C123 1.24", "O131": "H121 1.02, C129 1.31"}, "bader_charges_e": {"H121": 0.65, "O122": -1.16, "O131": -1.19}, "homo_lumo_gap_eV": {"r²SCAN+rVV10": 3.8, "HSE06-D3(BJ)": 4.66}}, {"state": "the adsorbed complex", "is": "a minimum off the path, the lowest that was found with the gas whole, which may lie at another site", "energy_eV": -1.8, "lengths_Å": {"H121–O131": 1.0, "O122–Ga104": 2.01, "O131–Ga102": 2.26}, "bonded_neighbours_Å": {"Ga102": "O109 1.74, O114 1.82, O100 1.82, O131 2.26", "Ga104": "O111 1.74, O116 1.83, O98 1.85, O122 2.01", "H121": "O131 1.00", "O122": "C123 1.27, Ga104 2.01", "O131": "H121 1.00, C129 1.34, Ga102 2.26"}, "bader_charges_e": {"Ga102": 1.89, "Ga104": 1.93, "H121": 0.66, "O122": -1.24, "O131": -1.2, "sum over the atoms from the gas": 0.04}, "gap_eV": {"r²SCAN+rVV10": 1.24, "HSE06-D3(BJ)": 2.33}, "dipole_e_Å": 0.9, "other_bonds_since_the_reactants": "Ga102–O131 formed"}, {"state": "the path's start", "is": "no minimum, but the point from which DFT's free relaxation began, as the potential's search placed it", "energy_eV": -0.38, "lengths_Å": {"O122–Ga104": 3.31, "H121–O111": 2.53, "H121–O131": 1.0, "O111–Ga104": 1.73}}, {"state": "the path's end", "is": "a minimum", "energy_eV": -3.16, "lengths_Å": {"O122–Ga104": 1.87, "H121–O111": 0.97, "H121–O131": 2.01, "O111–Ga104": 1.86}, "bonded_neighbours_Å": {"Ga104": "O116 1.80, O98 1.82, O111 1.86, O122 1.87", "O111": "H121 0.97, Ga104 1.86, Ga85 1.99", "H121": "O111 0.97", "O122": "C123 1.26, Ga104 1.87", "O131": "C129 1.29, Ga101 1.95"}, "bader_charges_e": {"Ga104": 2.0, "O111": -1.27, "H121": 0.63, "O122": -1.27, "O131": -1.27, "sum over the atoms from the gas": -0.09}, "gap_eV": {"r²SCAN+rVV10": 1.93, "HSE06-D3(BJ)": 3.07}, "dipole_e_Å": 0.64, "other_bonds_since_the_reactants": "Ga101–O131 formed"}]}, "structures": {"about": "Positions in Å of the reacting groups and the atoms that hold them, with the vacuum along +z. The minima and saddles are r²SCAN+rVV10's. The slab is periodic in its plane, so two bonded atoms may be printed a cell apart.", "the path's start": "Ga85 1.57 9.99 12.35; O98 4.44 11.78 12.25; Ga101 1.46 13.29 13.45; Ga104 4.30 10.45 13.51; O111 2.67 9.97 13.85; O116 5.84 9.57 13.76; H121 2.28 10.56 16.27; O122 3.94 10.50 16.80; C123 3.73 10.50 18.02; C124 4.94 10.36 18.98; F125 4.98 9.11 19.48; F126 6.10 10.61 18.39; F127 4.82 11.21 20.03; C128 2.46 10.57 18.65; C129 1.32 10.67 17.89; C130 -0.04 10.76 18.49; O131 1.34 10.68 16.58; H132 2.39 10.57 19.72; H133 -0.55 11.65 18.11; H134 -0.63 9.90 18.17; H135 0.00 10.80 19.57", "the path's end": "Ga85 1.52 9.95 12.20; O98 4.36 11.83 12.24; Ga101 1.47 13.10 13.63; Ga104 4.42 10.70 13.66; O111 2.76 9.86 13.76; O116 5.82 9.57 13.71; H121 2.25 10.23 14.49; O122 4.58 11.69 15.24; C123 4.36 12.53 16.15; C124 5.64 13.12 16.78; F125 5.79 12.65 18.03; F126 6.74 12.76 16.09; F127 5.60 14.45 16.84; C128 3.17 12.92 16.74; C129 1.87 12.65 16.31; C130 0.69 13.15 17.07; O131 1.61 12.00 15.22; H132 3.27 13.57 17.61; H133 0.05 13.73 16.39; H134 0.09 12.30 17.39; H135 0.97 13.75 17.93"}, "run_times": ["search for a molecule's low forms with the learned potential OrbMol-v2 (15 atoms): 101 s on 8 vCPUs (AMD EPYC).", "search for the step's paths with the learned potential PET-MAD and D3(BJ) (135 atoms): 2,521 s on 16 vCPUs (Intel Xeon).", "r²SCAN+rVV10 relaxation, with the learned potential PET-MAD choosing the steps, 11 runs (120 to 135 atoms): 58 to 431 s each on 16 vCPUs (AMD EPYC, Intel Xeon).", "r²SCAN+rVV10 single point, with a search for lower electronic states, 13 runs (120 to 135 atoms): 66 to 158 s each on 16 vCPUs (AMD EPYC, AMD EPYC 9755, Intel Xeon, Intel Xeon 6975P-C).", "r²SCAN+rVV10 relaxation of a molecule in the DFT code, with the learned potential PET-MAD choosing the steps (15 atoms): 207 s on 8 vCPUs (Intel Xeon).", "r²SCAN+rVV10 single point of a molecule in the DFT code, with a search for lower electronic states (15 atoms): 65 s on 8 vCPUs (AMD EPYC).", "r²SCAN+rVV10 search for saddles and their ends in the DFT code, with the learned potential PET-MAD choosing the steps (135 atoms): 1,020 s on 16 vCPUs (Intel Xeon).", "rev-vdW-DF2 single point of a molecule in the DFT code, with a search for lower electronic states (15 atoms): 43 s on 8 vCPUs (Intel Xeon).", "RPBE single point of a molecule in the DFT code, with a search for lower electronic states (15 atoms): 17 s on 8 vCPUs (AMD EPYC).", "HSE06-D3(BJ) single point of a molecule in the DFT code, with a search for lower electronic states, 2 runs (15 atoms): 9 to 19 s each on one H200.", "ωB97M-V single point of a molecule in the DFT code, with a search for lower electronic states, 2 runs (15 atoms): 18 to 22 s each on one H200.", "rev-vdW-DF2 single point, with a search for lower electronic states, 2 runs (120 to 135 atoms): 42 to 95 s each on 16 vCPUs (AMD EPYC).", "RPBE single point, with a search for lower electronic states, 2 runs (120 to 135 atoms): 30 to 43 s each on 16 vCPUs (AMD EPYC).", "HSE06-D3(BJ) single point, with a search for lower electronic states (120 atoms): 12 s on one H200.", "ωB97M-V single point, with a search for lower electronic states (120 atoms): 27 s on one H200.", "rev-vdW-DF2 single points on 2 structures in the DFT code, with a search for lower electronic states (135 atoms): 142 s on 16 vCPUs (AMD EPYC).", "RPBE single points on 2 structures in the DFT code, with a search for lower electronic states (135 atoms): 160 s on 16 vCPUs (Intel Xeon).", "HSE06-D3(BJ) single points on 2 structures in the DFT code, with a search for lower electronic states (135 atoms): 33 s on one H100.", "ωB97M-V single points on 2 structures in the DFT code, with a search for lower electronic states (135 atoms): 81 s on one H100.", "r²SCAN+rVV10 force constants by finite differences in the DFT code, 3 runs (120 to 135 atoms): 384 to 2,288 s each on 16 vCPUs (AMD EPYC, Intel Xeon).", "r²SCAN+rVV10 force constants by finite differences in the DFT code (15 atoms): 1,699 s on 8 vCPUs (Intel Xeon).", "search for low forms with the learned potential PET-MAD and D3(BJ), 4 runs (122 to 135 atoms): 1,731 to 3,764 s each on 16 vCPUs (AMD EPYC).", "search for low forms with the learned potential PET-MAD and D3(BJ) (120 atoms): 2,287 s on 32 vCPUs (AMD EPYC).", "HSE06-D3(BJ) single point, with a search for lower electronic states (135 atoms): 25 s on one H100.", "ωB97M-V single point, with a search for lower electronic states (135 atoms): 47 s on one H100.", "r²SCAN+rVV10 relaxation of a molecule in the DFT code, with the learned potential OrbMol-v2 choosing the steps (15 atoms): 47 s on 16 vCPUs (AMD EPYC).", "r²SCAN+rVV10 single point of a molecule in the DFT code, with a search for lower electronic states (15 atoms): 43 s on 16 vCPUs (AMD EPYC).", "rev-vdW-DF2 single point of a molecule in the DFT code, with a search for lower electronic states (15 atoms): 20 s on 16 vCPUs (AMD EPYC).", "RPBE single point of a molecule in the DFT code, with a search for lower electronic states (15 atoms): 10 s on 16 vCPUs (AMD EPYC)."]}